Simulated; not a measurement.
{"formula": "SrGa2O4", "space_group": "P2_1/c", "property": "point defect", "of": {"defect": "F on O's site", "site": ["O", "4e", 0.1852, 0.7164, 0.4163]}, "method": {"name": "HSE06 supercell at one k-point, with the atoms relaxed from where r²SCAN left them after a search in PBEsol, and corrected for its size, with r²SCAN's changes of energy in a larger supercell of 224 atoms", "program": "VASP 6.6.1, with our DFT code for the band gap and the permittivities, and pydefect 0.10.1 for the correction", "known_error": "Twenty donors' levels were 0.13 eV from measured ones on average, but the eight deeper than 0.1 eV were 0.3 off and the worst 1.2; those tests had no larger supercell and no relaxation in the hybrid."}, "notes": ["Only the nearest neighbours are listed, so longer bonds may be left out. An element's sites are numbered in the order in which the structure lists them.", "The remaining notes are on the crystal's structure and ground state.", "The gap in r²SCAN is typically 20 to 30% too narrow, by our tests."], "caution": "Some of these results are doubtful; see the notes after them.", "structure": {"cell": {"a": 8.119, "b": 10.752, "c": 12.002, "beta": 131.05}, "sites": [["Sr", "4e", 0.2035, 0.1532, 0.1994], ["Sr", "4e", 0.2208, 0.6089, 0.2256], ["Ga", "4e", 0.1683, 0.1144, 0.905], ["Ga", "4e", 0.2585, 0.6142, 0.9296], ["Ga", "4e", 0.3486, 0.1371, 0.5677], ["Ga", "4e", 0.4025, 0.6348, 0.593], ["O", "4e", 0.0829, 0.5353, 0.7498], ["O", "4e", 0.1056, 0.2413, 0.4542], ["O", "4e", 0.1852, 0.7164, 0.4163], ["O", "4e", 0.2449, 0.5197, 0.0524], ["O", "4e", 0.3165, 0.0266, 0.0794], ["O", "4e", 0.3144, 0.1165, 0.8355], ["O", "4e", 0.4524, 0.135, 0.472], ["O", "4e", 0.4637, 0.7176, 0.7516]], "relaxed_in": "r²SCAN", "starting_structure": "a calculated one from the Materials Project"}, "values": {"host_band_gap_eV": 4.57, "stable_charges": null, "transition_levels": [{"charges": "+1/-1", "above_valence_band_eV": null, "below_conduction_band_eV": null}]}, "ground_state": {"method": "r²SCAN", "program": "our DFT code", "energy_above_hull_meV_per_atom": 0, "magnetic_order": "none"}, "notes_on_the_results": {"notes": ["Charges from +1 to −1 were calculated, in a supercell of 112 atoms whose images lie 12.0 Å apart. There, at one mean-value k-point, away from Γ, VASP relaxed 36 defect structures with PBEsol, and then, with r²SCAN, the best at each charge that the defect held. A relaxation stops, often at its first step in the second functional, once it is predicted to gain under 4 meV more in the first or 8 meV in the second, and that gain is counted. One that runs out of steps may have up to 50 meV left. The size correction (after Kumagai and Oba) uses a static permittivity of 8.9 to 13.2 by axis. Each of three sites of O had its own search through the charges. The numbers here are for the site O3, on which the defect costs least in r²SCAN, to within 0.05 eV, at a charge of 0. Of the eight sites that O has, only three were calculated.", "VASP then relaxed the perfect cell and four of the defect's structures in HSE06, on the same lattice. The perfect cell's atoms moved by up to 0.02 Å, which gained 0.08 eV, and the defect's structures were given the same moves beforehand. The valence-band top is the perfect cell's highest level, moved by r²SCAN's step from its k-point to the true top. The gap of 4.57 eV is HSE06's by our DFT code on r²SCAN's structure, plus the 0.04 eV by which relaxing widened it at the cell's k-point.", "With r²SCAN, VASP also relaxed the states that are stable or nearly so in a larger supercell, of 224 atoms whose images lie 16.1 Å apart, and corrected them likewise. That changed their energies by +0.02 eV at +1, +0.01 eV at 0 and −0.02 eV at −1. HSE06 wasn't run in that cell, and its energies at those charges are given the same changes.", "As the Fermi level rises through the gap, the defect's charge seems to go from +1 to −1. (+1/−1) isn't settled: at a charge of 0, the study in r²SCAN, with self-interaction taken out, traps its electron, and the hybrid binds it less than that study does, and by under 0.6 eV if at all, starting from a structure from that study. Whatever that state's energy, the charges +1 and −1 cross 4.19 eV above the valence-band top and 0.38 eV below the conduction-band bottom, so the donor level is at least that deep. The charge of −1 may not be stable at all, since the state at a charge of 0 may lie lower.", "Counting from the valence-band top, the study from r²SCAN's energies, in HSE06's gap of 4.53 eV on r²SCAN's structure, has (+1/0) at 3.75 eV; (0/−1) unsettled at 4.33 eV. That study's energy at a charge of 0 isn't plain r²SCAN's, whose self-interaction tends to spread a carrier. The trapped electron's energy is taken from its orbital, as calculated in the same structure without that carrier.", "At a charge of +1, it has 1 Ga at 1.90 Å and 2 Sr at 2.57 to 2.75 Å, where O had 2 Ga at 1.86 to 1.89 Å and 2 Sr at 2.58 to 2.76 Å (of which 1 Ga is now 2.78 Å away). At a charge of −1, it has 2 Ga at 2.23 to 2.34 Å, 2 Sr at 2.33 to 2.50 Å and 2 O at 2.53 to 2.64 Å, where O had 2 Ga at 1.86 to 1.89 Å and 2 Sr at 2.58 to 2.76 Å (of which 1 Ga is now 3.04 Å away), and lies 1.4 Å off the site.", "The defect's own relaxation in HSE06 gained 0.04 eV at +1 and 0.06 eV at −1. With self-interaction taken out, the study in r²SCAN traps an electron 0.78 eV from the conduction-band bottom, at a charge of 0. Methods can differ by half an eV or more on such a carrier, even on one structure.", "The levels on the other sites are only for information, and are from r²SCAN's energies in the first supercell, counted from HSE06's valence-band top. On O7 it costs 0.10 eV less in mid-gap, and has (+1/−1) at 3.93 eV. On O8 it costs 0.32 eV more in mid-gap, and has (+1/−1) at 3.73 eV.", "These further numbers aren't settled. A state at a charge of 0 isn't counted, since a carrier is bound less than in r²SCAN with its self-interaction taken out. If it is counted, then by HSE06's own states, at +1, 0 and −1, the metastable (+1/0) lies 0.12 eV below the conduction-band bottom.", "HSE06 often makes so wide a gap too narrow, by a few tenths of an eV or, in the widest, by over 2 eV, so levels may lie further from one edge or both than is given, and one just inside the true gap may be missed."]}, "run_times": {"this_property": ["Our DFT code, r²SCAN single point (56 atoms, 16 k-points): 11 s on 16 vCPUs (AMD EPYC).", "Our DFT code, HSE06 single point with band energies (56 atoms, 8 k-points, bands at 5 k-points): 5.8 min on 32 vCPUs (AMD EPYC).", "Our DFT code, r²SCAN single point with band energies (56 atoms, 36 k-points, bands at 4 k-points): 20 s on 16 vCPUs (AMD EPYC).", "Our DFT code, r²SCAN DFPT Γ-point phonons, permittivity and Born charges with their ground state (56 atoms, 16 k-points, further k-points of its own for the field's response): 9.4 min on 16 vCPUs (AMD EPYC).", "pydefect, finite-size charge corrections, 50 runs: 2 to 4 s each on 4 vCPUs, summing to 2.4 min.", "Its runs, timed or not, include those on the perfect crystal, and the semilocal search for the defect's structures."]}}